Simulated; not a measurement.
{"subject": "A step of wet etching: the Ge–Ge bond of GeH₂(GeH₃)–GeH₃, attacked in water by HF₂⁻, with 6 further water molecules", "context": "The cluster is a free molecule that stands for one site of germanium, with no lattice to hold it. The etchant is met in buffered and dilute HF. Clusters and etchants are crossed systematically, so this needn't be a workable etch, and one step's rate isn't a film's etch rate.", "cluster_smiles": "[GeH3][GeH2:1][GeH3:2]", "etchant_smiles": "[F-:3].F", "numbered_atoms": "1 is the centre, 2 leaves it, and 3 or an atom like it attacks. Protons on N, O, S and halogens are free to move, so the names are of the starting forms.", "total_charge": -1, "method": {"search": "A learned potential (OrbMol-v2), with a correction for the solvent that we fitted to DFT, searched at random for the complexes, intermediates and saddles, with protons passing directly or by way of the other molecules. It kept only paths on which the named etchant breaks the named bond, though a water may bind the centre too, and which leave the cluster's other bonds whole. So an attack by another of the molecules, on another bond or on a capping group may be faster. Most of that search ran on a quicker network that we taught to copy the potential, which then refined the lowest. All structures are closed shells, so no path by way of radicals, or of the solid's own electrons and holes, was searched.", "structures_and_vibrations": "B3LYP-D4 in PySCF, in a C-PCM continuum of water with SMD's radii (but at least 2 Å for metals), then converged the lowest candidates, followed each saddle downhill to both its ends by relaxations in short steps, and gave the vibrations, by differences of its forces. Its basis is def2-SVP on H to F, and def2-TZVP on heavier atoms without the main groups' f functions, with diffuse functions on N, chalcogens and halogens. Every structure, vibration and energy here is from DFT or beyond. ", "energies": "Final energies are single points by PySCF, in the def2-TZVPD basis with density fitting, in SMD's continuum of water at 25 °C, with SMD18's radii for Br and I and at least 2 Å for each metal. Elements past Kr have def2's scalar-relativistic core potentials, and there is no other relativity, no spin–orbit coupling and no counterpoise correction. The second continuum is C-PCM, with 1.2 times the van der Waals radii (1.32 Å for H, and at least 2.4 Å for metals) and no surface tensions. The values in a vacuum are on the same structures. There most ions with two or more negative charges don't bind their last electrons, which only the basis holds in. CCSD(T) is a composite estimate of its basis limit in a vacuum, with ωB97M-V's solvation energy added: Hartree–Fock in quadruple zeta, MP2's correlation extrapolated from triple and quadruple zeta (both by PySCF), and Psi4's DLPNO-CCSD(T) less its local MP2 in triple zeta, with its normal cut-offs, but for a tight one on pairs and looser ones on triples. The bases are jun-cc-pV(n+d)Z for H, B to F and Al to Cl, cc-pwCVnZ for the d block, and aug-cc-pwCVnZ less its highest diffuse shell for the heavier p block, with core potentials from Cu on. The d block's outer cores and the heavier p block's d shells are correlated, and other cores are frozen. On 14 small reactions of ours, the local approximation was 0.014 eV (0.6% of their mean size) from canonical CCSD(T) on average, and at most 0.04 eV (3%), and bound every complex a little too weakly.", "charges_and_bond_orders": "Charges, Wiberg's bond orders (both in intrinsic atomic orbitals) and frontier levels are ωB97M-V's in SMD. Atoms are numbered by their lines in that point's own structure, and angles are in degrees.", "free_energies": "A free energy adds to each method's energy the zero-point and thermal terms of a rigid rotor and harmonic oscillator, with Grimme's free-rotor entropy for soft modes, at 1 mol/L. Each state is the lowest arrangement that was found for it, with no symmetry number or entropy of conformers, so values are for one bond. Changes of conformer and of hydrogen bonds, the moves of protons away from an intermediate's centre or within the reactants' and products' complexes, and a metal's uptake of water are all taken to be fast.", "barriers_and_rates": "The barrier is the largest rise in free energy along the path, from the separate reactants, their complex, or any intermediate that is reached before that rise's top. B3LYP-D4, with estimated thermal terms, judges which minima off the path are so reached. But where such a minimum seemed deep enough to raise the barrier, and its way in lay within about 30 kJ/mol of that top, ωB97M-V at 25 °C settles it for all methods. Every method's barrier is along the path that is lowest by ωB97M-V, which needn't be its own lowest. Rates are Eyring's, with no tunnelling or recrossing. The continuum is that of pure water at 25 °C at every temperature, which is a rough stand-in for a hot or concentrated bath, and its own entropy is counted in the energy. Bringing molecules together costs a gas's entropy here, so a barrier from the separate reactants probably grows too fast with temperature, by roughly 15 kJ/mol in 100 K, and these rates give no reliable activation energy."}, "known_errors": "These calculations missed their check against measurements, in every method. On 31 measured rates of molecules in water, ωB97M-V's barriers are 13 kJ/mol (17%) off on average, which is over a hundredfold in rate. It orders 49 of 53 clearly different pairs of molecules' rates rightly, but its differences are about as far off as the measured ones are large. Against 19 etch rates of Si, Ge and their compounds, each taken as one site's barrier, it's 27 kJ/mol (30%) off, and orders only 16 of 21 clear pairs rightly, so it doesn't predict selectivities. Its 22 activation energies are 30 kJ/mol (51%) too low on average. No molecule tested an oxidation, fluoride's attack on Si, or any bond of Si or Ge but Si–O, and nothing tested HfO₂, ZrO₂, a low-k film or any III–V compound but AlN. For bonds of Ge, ωB97M-V rightly makes SiGe slower than Si in TMAH, but with a barrier 40 kJ/mol (46%) too high. That of Ge in H₂O₂ is 57 (83%) too high, which wrongly makes it slower than Si there, though it really etches far faster. In our own tests, three new searches in place of the one, with an earlier and less thorough way of following them up, moved 102 barriers by 4 kJ/mol (6%) on average, 13 of them by over 10, and by at most 26. Converging and vibrating the structures again in a triple-zeta basis on every atom moved 21 smaller cases' barriers by 1.2 kJ/mol (1.4%) on average, and by at most 4. The forces leave out the grid's response. Adding it, on a finer grid, moved 34 structures' free energies by 0.3 kJ/mol on average (0.4% of a typical barrier), and by at most 3.", "separate_reactants": {"about": "The zero of every level is the cluster alone at 1 mol/L, and the etchant together with its waters at 1 mol/L, each in the continuum.", "cluster": {"centre": "Ge2", "centre's_charge": 0.15, "centre's_neighbours": [{"atoms": "Ge2–Ge3", "group": "GeH₃, which leaves", "length_ang": 2.437, "bond_order": 0.99, "charge": 0.28}, {"atoms": "Ge2–Ge1", "group": "GeH₃", "length_ang": 2.437, "bond_order": 0.99, "charge": 0.28, "angle_from_the_leaving_atom": 111}, {"atoms": "Ge2–H7", "group": "H", "length_ang": 1.546, "bond_order": 0.97, "charge": -0.08, "angle_from_the_leaving_atom": 110}, {"atoms": "Ge2–H8", "group": "H", "length_ang": 1.546, "bond_order": 0.97, "charge": -0.08, "angle_from_the_leaving_atom": 110}], "highest_filled_eV": -9.348, "lowest_empty_eV": 1.337}, "etchant_with_its_waters": {"molecules": "HF₂⁻ + 6 H₂O", "highest_filled_eV": -11.17}}, "mechanism": "direct: no adduct of the new group was found to lie on the path", "lowest_path_found": [{"point": "the reactants' complex", "molecules": "Ge₃H₈ + HF₂⁻ + 6 H₂O", "free_energy_at_25_C_kJ_per_mol": {"ωB97M-V": 29.6, "PBE0-D3(BJ)": 26.3, "r²SCAN-D4": 33.5, "LC-ωPBE-D3(BJ)": 24.6, "ωB97M-V in C-PCM": 48.5}, "energy_without_thermal_terms_by_ωB97M-V_kJ_per_mol": -15.3, "centre": "Ge2", "centre's_charge": 0.14, "centre's_neighbours": [{"atoms": "Ge2–Ge3", "group": "GeH₃, which leaves", "length_ang": 2.435, "bond_order": 1.0, "charge": 0.27}, {"atoms": "Ge2–Ge1", "group": "GeH₃", "length_ang": 2.436, "bond_order": 1.0, "charge": 0.27, "angle_from_the_leaving_atom": 113}, {"atoms": "Ge2–H15", "group": "H", "length_ang": 1.545, "bond_order": 0.96, "charge": -0.08, "angle_from_the_leaving_atom": 110}, {"atoms": "Ge2–H16", "group": "H", "length_ang": 1.547, "bond_order": 0.97, "charge": -0.07, "angle_from_the_leaving_atom": 109}], "imaginary_modes_counted_as_real_per_cm": ["9i"]}, {"point": "held point 1", "what": "No lower saddle was found for this part, in which Ge2–F5 forms, Ge2–Ge3 breaks, H21 moves from O11 to O6 and H31 moves from F5 to O11. In its place this is the structure relaxed with Ge2–Ge3 held apart, from which DFT falls to the bonded side when it's let go.", "force_left_on_that_bond_eV_per_ang": 0.14, "free_energy_at_25_C_kJ_per_mol": {"ωB97M-V": 153.0, "PBE0-D3(BJ)": 155.9, "r²SCAN-D4": 153.9, "LC-ωPBE-D3(BJ)": 166.5, "ωB97M-V in C-PCM": 165.2}, "energy_without_thermal_terms_by_ωB97M-V_kJ_per_mol": 103.6, "centre": "Ge2", "centre's_charge": 0.71, "centre's_neighbours": [{"atoms": "Ge2–Ge3", "group": "GeH₃, which leaves", "length_ang": 3.995, "bond_order": 0.06, "charge": -0.41}, {"atoms": "Ge2–Ge1", "group": "GeH₃", "length_ang": 2.436, "bond_order": 0.97, "charge": 0.27, "angle_from_the_leaving_atom": 78}, {"atoms": "Ge2–F5", "group": "F", "length_ang": 1.844, "bond_order": 0.55, "charge": -0.59, "hydrogen_bonds_accepted": 1, "angle_from_the_leaving_atom": 171}, {"atoms": "Ge2–H15", "group": "H", "length_ang": 1.527, "bond_order": 0.94, "charge": -0.09, "angle_from_the_leaving_atom": 70}, {"atoms": "Ge2–H16", "group": "H", "length_ang": 1.537, "bond_order": 0.94, "charge": -0.08, "angle_from_the_leaving_atom": 84}]}, {"point": "intermediate 1", "what": "an intermediate with the bond broken and a new group on the centre", "molecules": "Ge₂H₅F + GeH₃⁻ + F⁻ + H₃O⁺ + 5 H₂O", "free_energy_at_25_C_kJ_per_mol": {"ωB97M-V": 150.0, "PBE0-D3(BJ)": 147.9, "r²SCAN-D4": 143.4, "LC-ωPBE-D3(BJ)": 166.2, "ωB97M-V in C-PCM": 158.8}, "energy_without_thermal_terms_by_ωB97M-V_kJ_per_mol": 101.8, "centre": "Ge2", "centre's_charge": 0.64, "centre's_neighbours": [{"atoms": "Ge2–Ge3", "group": "GeH₃, which leaves", "length_ang": 3.677, "bond_order": 0.1, "charge": -0.28}, {"atoms": "Ge2–Ge1", "group": "GeH₃", "length_ang": 2.43, "bond_order": 0.97, "charge": 0.28, "angle_from_the_leaving_atom": 86}, {"atoms": "Ge2–F5", "group": "F", "length_ang": 1.906, "bond_order": 0.46, "charge": -0.62, "hydrogen_bonds_accepted": 1, "angle_from_the_leaving_atom": 172}, {"atoms": "Ge2–H15", "group": "H", "length_ang": 1.527, "bond_order": 0.94, "charge": -0.09, "angle_from_the_leaving_atom": 75}, {"atoms": "Ge2–H16", "group": "H", "length_ang": 1.536, "bond_order": 0.94, "charge": -0.09, "angle_from_the_leaving_atom": 86}]}, {"point": "saddle 1", "what": "Between the two ends of its descents, H26 moves from O8 to Ge3.", "unstable_mode_per_cm": "1182i", "that_mode_mostly_changes": ["O8–H26", "Ge3–H26"], "free_energy_at_25_C_kJ_per_mol": {"ωB97M-V": 152.4, "PBE0-D3(BJ)": 152.2, "r²SCAN-D4": 145.6, "LC-ωPBE-D3(BJ)": 157.3, "ωB97M-V in C-PCM": 168.2}, "energy_without_thermal_terms_by_ωB97M-V_kJ_per_mol": 112.2, "centre": "Ge2", "centre's_charge": 0.69, "centre's_neighbours": [{"atoms": "Ge2–Ge3", "group": "GeH₃, which leaves", "length_ang": 3.671, "bond_order": 0.04, "charge": -0.11}, {"atoms": "Ge2–Ge1", "group": "GeH₃", "length_ang": 2.436, "bond_order": 0.97, "charge": 0.28, "angle_from_the_leaving_atom": 94}, {"atoms": "Ge2–F4", "group": "F", "length_ang": 1.853, "bond_order": 0.53, "charge": -0.6, "hydrogen_bonds_accepted": 1, "angle_from_the_leaving_atom": 160}, {"atoms": "Ge2–H15", "group": "H", "length_ang": 1.536, "bond_order": 0.94, "charge": -0.08, "angle_from_the_leaving_atom": 80}, {"atoms": "Ge2–H16", "group": "H", "length_ang": 1.527, "bond_order": 0.94, "charge": -0.09, "angle_from_the_leaving_atom": 62}], "other_changing_bonds": [{"atoms": "Ge3–H26", "length_ang": 1.877, "bond_order": 0.53}, {"atoms": "O8–H26", "length_ang": 1.229, "bond_order": 0.4}]}, {"point": "the products' complex", "molecules": "Ge₂H₅F₂⁻ + GeH₄ + 6 H₂O", "free_energy_at_25_C_kJ_per_mol": {"ωB97M-V": 30.9, "PBE0-D3(BJ)": 53.2, "r²SCAN-D4": 43.6, "LC-ωPBE-D3(BJ)": 35.8, "ωB97M-V in C-PCM": 40.2}, "energy_without_thermal_terms_by_ωB97M-V_kJ_per_mol": -13.1, "centre": "Ge2", "centre's_charge": 0.72, "centre's_neighbours": [{"atoms": "Ge2–Ge3", "group": "GeH₄, which leaves", "length_ang": 4.13, "bond_order": 0, "charge": 0.39}, {"atoms": "Ge2–Ge1", "group": "GeH₃", "length_ang": 2.426, "bond_order": 0.97, "charge": 0.26}, {"atoms": "Ge2–F4", "group": "F", "length_ang": 2.086, "bond_order": 0.3, "charge": -0.65, "hydrogen_bonds_accepted": 2}, {"atoms": "Ge2–F5", "group": "F", "length_ang": 1.971, "bond_order": 0.39, "charge": -0.66, "hydrogen_bonds_accepted": 1}, {"atoms": "Ge2–H15", "group": "H", "length_ang": 1.532, "bond_order": 0.93, "charge": -0.11}, {"atoms": "Ge2–H16", "group": "H", "length_ang": 1.535, "bond_order": 0.94, "charge": -0.1}]}], "barrier": {"at_25_C_kJ_per_mol": {"ωB97M-V": 153.0, "PBE0-D3(BJ)": 155.9, "r²SCAN-D4": 153.9, "LC-ωPBE-D3(BJ)": 166.5, "ωB97M-V in C-PCM": 168.2}, "range_over_the_methods_kJ_per_mol": 15.2, "that_range_as_percent_of_ωB97M-V's_barrier": 10, "by_ωB97M-V_it_runs": "from the separate reactants to held point 1", "its_parts_by_ωB97M-V_kJ_per_mol": {"energy_in_a_vacuum": 117.6, "the_continuum": -13.9, "zero_point_energy": -1.3, "thermal_enthalpy": 2.7, "minus_T_times_entropy": 48.0}, "the_same_rise_by_the_structures'_B3LYP-D4_kJ_per_mol": 160.1}, "rates": [{"celsius": 25, "barrier_by_ωB97M-V_kJ_per_mol": 153.0, "log10_of_the_rate_per_second_with_1_mol_per_L_of_etchant": {"ωB97M-V": -14.0, "PBE0-D3(BJ)": -14.5, "r²SCAN-D4": -14.2, "LC-ωPBE-D3(BJ)": -16.4, "ωB97M-V in C-PCM": -16.7}, "log10_of_the_dilute_rate_constant_from_the_separate_reactants_by_ωB97M-V_L_per_mol_s": -14.0}, {"celsius": 80, "barrier_by_ωB97M-V_kJ_per_mol": 162.8, "log10_of_the_rate_per_second_with_1_mol_per_L_of_etchant": {"ωB97M-V": -11.2, "PBE0-D3(BJ)": -11.6, "r²SCAN-D4": -11.3, "LC-ωPBE-D3(BJ)": -13.2, "ωB97M-V in C-PCM": -13.4}}], "net_reaction": {"about": "That bond's reaction with the neutral reagent, between separate molecules in the continuum with no explicit water, each at 1 mol/L but for water, which is pure. Against eight measured equilibria, ωB97M-V's net reactions are 28 kJ/mol (109%) too favourable for the four in which HF replaces a borate's OH, and 6 (47%) off on average for the rest. Against the NBS tables (Wagman et al., J. Phys. Chem. Ref. Data 11, Suppl. 2, 1982), ωB97M-V in SMD hydrates a lone HF 14 kJ/mol (43%) too weakly, and a water 4 kJ/mol (16%) too strongly, which by itself makes the side with HF too high.", "smiles": "F + [GeH3][GeH2][GeH3] >> [F][GeH2][GeH3] + [GeH4]", "free_energy_at_25_C_kJ_per_mol": {"ωB97M-V": -25.9, "PBE0-D3(BJ)": -11.1, "r²SCAN-D4": -23.6, "LC-ωPBE-D3(BJ)": -20.6, "CCSD(T)": -14.6, "ωB97M-V in C-PCM": -20.6}, "energy_without_thermal_terms_by_ωB97M-V_kJ_per_mol": -13.9}, "other_saddles_or_held_points": {"about": "These are the structures' own B3LYP-D4 energies, with no thermal terms, above the reactants' complex. None is on the paths above.", "list": [{"between": ["the products' complex", "an intermediate with the bond broken and a new group on the centre"], "is_a_saddle": true, "energy_kJ_per_mol": 126.2, "changing_bonds_ang": ["Ge–H 1.92", "O–H 1.18"]}, {"between": ["intermediate 1", "an intermediate with the bond broken and a new group on the centre"], "is_a_saddle": false, "energy_kJ_per_mol": 141.8, "changing_bonds_ang": ["Ge–F 3.37"]}, {"between": ["the reactants' complex", "the products' complex"], "is_a_saddle": true, "energy_kJ_per_mol": 143.5, "changing_bonds_ang": ["Ge–Ge 2.93", "Ge–F 1.98", "Ge–H 2.23", "F–H 0.98"]}]}, "starts_in_the_search": 8943, "doubts": ["Some of these results are doubtful; see the notes after them."], "series": ["Ge–GeH₃, with H or GeH₃ on the centre, in which what changes is the number of GeH₃ groups on the centre", "Ge(GeH₃)–GeH₃, with H or OH on the centre, in which what changes is the number of OH groups on the centre", "Ge(GeH₃)–GeH₃, with H or F on the centre, in which what changes is the number of F groups on the centre", "MH₂ with two M′H₃ groups, one of which leaves, in which what changes is the elements M and M′", "GeH₂(GeH₃)–GeH₃ with each etchant"], "structures_ang": {"the separate cluster": ["Ge 0.078 -1.775 1.013", "Ge -0.942 0.286 0.205", "Ge 0.616 1.564 -1.163", "H 1.325 -1.458 1.865", "H -0.905 -2.591 1.881", "H 0.518 -2.656 -0.175", "H -2.202 -0.053 -0.624", "H -1.400 1.145 1.406", "H -0.028 2.865 -1.689", "H 1.074 0.728 -2.376", "H 1.867 1.945 -0.344"], "the reactants' complex": ["Ge 1.129 -3.389 -0.729", "Ge -0.609 -2.130 -1.883", "Ge 0.274 -0.595 -3.554", "F 0.074 4.159 3.973", "F -0.063 2.454 2.369", "O -1.046 -1.431 2.127", "O 1.223 0.067 2.399", "O -2.254 1.058 1.614", "O 2.257 0.455 -0.154", "O -1.958 1.630 -1.053", "O 0.551 2.589 -0.267", "H 1.898 -4.274 -1.733", "H 2.140 -2.451 -0.042", "H 0.515 -4.307 0.349", "H -1.452 -1.348 -0.852", "H -1.564 -3.127 -2.579", "H -0.858 0.260 -4.164", "H 0.947 -1.386 -4.695", "H 1.322 0.357 -2.946", "H -1.511 1.615 1.941", "H -0.174 -0.965 2.211", "H -0.994 -1.907 1.284", "H 0.788 0.947 2.477", "H 1.653 0.104 1.513", "H 0.015 3.421 3.278", "H -1.940 0.139 1.774", "H 1.934 -0.230 -0.759", "H 1.650 1.226 -0.293", "H -1.877 0.794 -1.537", "H -2.133 1.361 -0.114", "H -0.297 2.272 -0.656", "H 0.360 2.629 0.699"], "held point 1": ["Ge -2.287 1.883 1.533", "Ge 0.037 1.158 1.457", "Ge -0.459 2.650 -2.216", "F 0.998 -1.872 -1.820", "F 0.279 0.213 3.022", "O 1.872 -2.415 0.343", "O -1.500 -1.018 -1.714", "O 2.263 0.510 -1.783", "O -2.301 -1.929 0.720", "O 3.315 -0.251 0.606", "O -0.012 -2.407 2.111", "H -2.845 2.001 0.107", "H -2.396 3.239 2.251", "H -3.090 0.823 2.312", "H 0.375 0.095 0.414", "H 1.121 2.240 1.581", "H -0.296 3.119 -3.740", "H -1.396 3.878 -1.800", "H -1.696 1.673 -2.531", "H 1.447 -2.205 -0.630", "H 1.122 -2.414 1.041", "H 2.473 -1.622 0.537", "H -1.482 -0.058 -1.888", "H -0.555 -1.311 -1.776", "H 1.773 -0.341 -1.885", "H 1.555 1.196 -1.750", "H -2.805 -1.240 1.180", "H -2.044 -1.527 -0.151", "H 3.001 0.149 -0.249", "H 4.267 -0.389 0.494", "H 0.126 -1.576 2.607", "H -0.860 -2.253 1.615"], "intermediate 1": ["Ge 1.283 2.916 1.345", "Ge -0.517 1.287 1.230", "Ge -1.375 2.890 -1.966", "F 0.464 -2.075 -1.894", "F -0.101 0.215 2.750", "O 1.271 -2.536 0.323", "O -2.031 -1.233 -1.876", "O 1.764 0.263 -1.906", "O -2.908 -1.984 0.587", "O 2.688 -0.362 0.564", "O -0.624 -2.339 2.039", "H 2.068 2.914 0.023", "H 2.234 2.582 2.512", "H 0.679 4.316 1.570", "H -0.466 0.165 0.196", "H -1.929 1.686 1.687", "H 0.053 2.286 -2.408", "H -2.120 1.475 -2.180", "H -1.081 2.562 -0.393", "H 0.880 -2.368 -0.663", "H 0.496 -2.480 1.000", "H 1.874 -1.739 0.501", "H -1.992 -0.259 -1.953", "H -1.085 -1.531 -1.901", "H 1.243 -0.574 -1.987", "H 1.106 0.981 -1.993", "H -2.616 -1.669 -0.309", "H -3.405 -1.242 0.964", "H 2.416 -0.001 -0.322", "H 3.649 -0.473 0.516", "H -0.445 -1.447 2.414", "H -1.471 -2.226 1.533"], "saddle 1": ["Ge 1.547 -2.885 -1.034", "Ge -0.156 -1.795 0.325", "Ge -1.927 -0.425 -2.584", "F 0.488 -1.948 2.056", "F 0.168 2.736 -0.456", "O -0.313 0.486 3.212", "O 3.110 0.300 0.576", "O -2.161 1.895 -0.535", "O 1.361 2.127 1.819", "O 1.704 1.003 -1.672", "O -2.647 0.739 1.834", "H 1.916 -1.982 -2.222", "H 2.793 -3.128 -0.162", "H 1.013 -4.232 -1.555", "H -1.513 -2.497 0.481", "H -0.268 -0.276 0.218", "H -1.066 -0.221 -3.890", "H -1.134 -1.669 -1.986", "H -3.155 -1.207 -3.190", "H -1.197 2.259 -0.490", "H 0.296 1.104 2.729", "H -0.001 -0.404 2.955", "H 2.894 -0.611 0.828", "H 2.627 0.455 -0.275", "H -2.346 1.466 0.352", "H -2.120 0.986 -1.361", "H 0.885 2.398 0.991", "H 2.036 1.489 1.495", "H 1.149 0.261 -1.954", "H 1.078 1.657 -1.255", "H -1.810 0.658 2.366", "H -3.251 1.259 2.384"], "the products' complex": ["Ge 3.197 1.197 -1.180", "Ge 1.333 -0.355 -1.185", "Ge -0.699 3.050 -0.030", "F 2.123 -1.203 0.549", "F 0.491 0.344 -2.824", "O -1.715 -1.128 -2.999", "O 1.402 0.382 2.555", "O 0.097 -2.880 1.192", "O -2.831 -0.269 1.167", "O -2.077 -2.309 -0.486", "O -0.942 -1.055 3.070", "H 3.093 2.225 -2.324", "H 4.525 0.426 -1.334", "H 3.238 1.954 0.163", "H 0.072 -0.046 -0.371", "H 1.452 -1.749 -1.817", "H -1.770 2.164 -0.691", "H -0.384 2.507 1.374", "H 0.576 3.046 -0.886", "H -2.476 -0.538 -3.107", "H -0.928 -0.529 -2.992", "H -1.234 4.489 0.094", "H 1.134 1.214 2.135", "H 1.716 -0.184 1.806", "H -0.298 -2.348 1.922", "H 0.891 -2.355 0.941", "H -2.541 0.555 0.746", "H -2.596 -0.981 0.516", "H -1.848 -1.915 -1.359", "H -1.229 -2.526 -0.034", "H -1.619 -0.700 2.448", "H -0.152 -0.481 2.941"]}, "notes_on_the_results": {"doubts": ["The highest point of the climb is held point 1, and no saddle, so the barrier is only a rough one."]}, "run_times": ["search by a learned potential (OrbMol-v2) plus a model of solvation (32 atoms): 740 s on 32 vCPUs (AMD EPYC).", "convergence of saddles, with the descents to their ends, by B3LYP-D4 in C-PCM water, in PySCF, 5 runs (32 atoms): 937 to 1,925 s each on 16 vCPUs (AMD EPYC).", "relaxation of the lowest candidates by B3LYP-D4 in C-PCM water, in PySCF, 3 runs (32 atoms): 752 to 936 s each on 16 vCPUs (AMD EPYC).", "vibrations by B3LYP-D4 in C-PCM water, in PySCF, 5 runs (32 atoms): 1,001 to 1,378 s each on 32 vCPUs (AMD EPYC, Intel Xeon).", "def2-TZVPD single points in PySCF, in four functionals in SMD water, and in ωB97M-V also in C-PCM and a vacuum, 8 runs (32 atoms): 776 to 1,522 s each on 8 vCPUs (AMD EPYC, Intel Xeon).", "search by a learned potential (OrbMol-v2) plus a model of solvation, 2 runs (11 to 21 atoms): 83 to 1,103 s each on 16 vCPUs (AMD EPYC).", "relaxation of the lowest candidates by B3LYP-D4 in C-PCM water, in PySCF, 5 runs (2 to 21 atoms): 12 to 281 s each on 4 vCPUs (AMD EPYC).", "vibrations by B3LYP-D4 in C-PCM water, in PySCF, 4 runs (2 to 11 atoms): 7 to 227 s each on 4 vCPUs (AMD EPYC).", "vibrations by B3LYP-D4 in C-PCM water, in PySCF (21 atoms): 340 s on 16 vCPUs (AMD EPYC).", "search by a learned potential (OrbMol-v2) plus a model of solvation, 3 runs (2 to 8 atoms): 11 to 151 s each on 4 vCPUs (AMD EPYC).", "def2-TZVPD single points in PySCF, in four functionals in SMD water, and in ωB97M-V also in C-PCM and a vacuum, 5 runs (2 to 21 atoms): 11 to 374 s each on 4 vCPUs (AMD EPYC)."]}